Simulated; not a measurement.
{"title": "Hydrogen abstraction by a radical, on α-cristobalite SiO₂(101) with 4.9 single silanols per nm²: first Si(OEt)₄ binds at O–H and loses OEt as EtOH; and in this step the radical H takes a hydrogen from the grafted group's OEt", "sort": "hydrogen abstraction by a radical", "process": "Steps of this sort occur in a plasma's half-cycle of atomic layer deposition. These molecules and this surface are one of many combinations that were calculated for comparison, and need not be a working process.", "equation": "O–Si(OEt)₃* + H → O–Si(OEt)₂(OCHMe)* + H₂", "notation": "A star marks what is bound to the surface. The atoms before a grafted atom count the surface's hydrogens that its ligands have taken, and it may be bonded to more. OEt is ethoxo.", "surface": "α-cristobalite SiO₂(101) with 4.9 single silanols per nm², carrying the product of O–H* + Si(OEt)₄ → O–Si(OEt)₃* + EtOH. Its Si atom is bonded to one O of the face's own", "molecules": ["Si(OEt)₄, tetraethoxysilane (TEOS)", "H, hydrogen atom"], "series": [{"series": "on α-cristobalite SiO₂(101) with 4.9 single silanols per nm²: first M(OEt)₄ binds at O–H and loses OEt as EtOH; and in this step the radical H takes a hydrogen from the grafted group's OEt", "what_changes": "the central atom M", "here": "Si"}, {"series": "on α-cristobalite SiO₂(101) with 4.9 single silanols per nm²: first SiL₄ binds at O–H and loses L as HL; and in this step the radical H takes a hydrogen from the grafted group's L", "what_changes": "the ligand L", "here": "OEt"}, {"series": "on α-cristobalite SiO₂(101) with 4.9 single silanols per nm²: first a precursor of Si binds at O–H and loses OEt as EtOH; and in this step the radical H takes a hydrogen from the grafted group's OEt", "what_changes": "the rest of the precursor", "here": "Si(OEt)₄"}, {"series": "on α-cristobalite SiO₂(101) with 4.9 single silanols per nm²: first Si(OEt)₄ binds at O–H and loses OEt as EtOH; and in this step the radical R takes a hydrogen from the grafted group's OEt", "what_changes": "the radical R", "here": "H"}], "method": {"slab": "The slab was cut from the bulk crystal, with two sheets of tetrahedra. Its lowest layers are held at the bulk's places, and their cut bonds are capped with H. Its top was annealed with the learned potential PET-MAD-S 1.6, and r²SCAN+rVV10 then chose among several forms. The cell has r²SCAN+rVV10's own lattice constants. For this record DFT relaxed all but the 40 held atoms of the slab's 136 (Si₃₃C₆H₃₀O₆₇), in a periodic cell of 12.86 by 12.86 Å at 99° (1.63 nm²) that is 25 Å high. Any DFT that went into making the slab beforehand, as for its lattice constants, was done in our DFT code, another plane-wave PAW code.", "dft": "Plane-wave PAW DFT in VASP 6.6.1, with a cutoff of 500 eV, the Γ point alone, Gaussian smearing of 0.01 eV and a dipole correction. Each gas is one molecule in a box, at the same cutoff. The PAW datasets are VASP's C_GW_new, H_GW, O_GW_new and Si, whose projectors are applied in real space on slabs. Structures were converged on r²SCAN+rVV10's own forces, to 0.03 eV/Å unless a doubt says otherwise, by our optimiser, in which a learned potential only chooses the next point. Each energy is then a single point from a fresh start, with its total moment held at a whole number. Where a closed shell on a slab had orbitals that polarise easily, or a narrow gap, a start with opposed moments was tried too, and a triplet if that won, if the gap was narrow or, in r²SCAN+rVV10, if one atom had filled and empty levels close together. A molecule with a small gap was tried at other total moments. Other methods began from r²SCAN+rVV10's moments, and on a slab kept an open shell's total. The lowest state is given, and that search can miss a lower one. The values in HSE06-D3(BJ), rev-vdW-DF2 and RPBE are such single points on r²SCAN+rVV10's structures, and not those methods' own minima or saddles. RPBE has no dispersion term, so can put a state that dispersion binds, as it does a large adsorbed molecule, far too high. Short launches in RPBE start each run, seed its spins, and print the charges of r²SCAN+rVV10's orbitals, which they then hold still. Their energies and forces, of which VASP can warn, aren't used.", "search": "The radical was set down by rule at the 2 most open sites, and the path was sought in DFT from there, with no wider search. Each saddle has a negative curvature in DFT, and was followed down on both sides. Another path, or another reaction altogether, may exist.", "clusters": "A value “on a cluster” is the slab's in HSE06-D3(BJ), plus the named method's less HSE06-D3(BJ)'s on C2H7O, which is cut from each structure around the reacting atoms, with H on its 1 cut bonds. A gas is its own cluster. Those runs are PySCF's, all-electron and scalar-relativistic (X2C), with density fitting and no counterpoise correction. The functionals are in x2c-TZVPPall with added diffuse functions, and the VV10 and rVV10 terms are evaluated on densities that were converged without them. CCSD(T) is on restricted Hartree–Fock orbitals in x2c-TZVPPall, with a frozen core, and without the empty natural orbitals that MP2 and HSE06 hardly fill. MP2 adds those orbitals and the step to x2c-QZVPPall with diffuse functions, without extrapolating. Whatever the cluster leaves out, such as most of a molecule's binding by dispersion, stays the hybrid's. As a test of the cut, the change from r²SCAN+rVV10 to HSE06-D3(BJ) in the reaction energy differs by 0.00 eV between cluster and slab, or 1% of that value. In six other cases, ωB97M-V's values on a cluster lay a mean 0.07 eV (6%) from its values on the whole slab in our DFT code, mostly binding more, and 0.19 eV (25%) for one adsorption.", "zero_point_terms": "They are harmonic, from the vibrations of 9 atoms at and around the reacting bonds, with all the others held. Each is for r²SCAN+rVV10's own states, and needn't suit a method whose value is between others. DFT's are from central differences of 0.03 Å, which soften the turning of an X–H, so that a free H₂'s or HF's reads up to about 200i cm⁻¹. "}, "known_errors": ["This sort of step hasn't been checked against measurements. Where 17 of our saddles' energies from the gas were set against experiments, mostly for small molecules on silicon and metals, r²SCAN+rVV10 was off by 0.38 eV on average (70% of their mean size), and too low in 16. On the same structures the error was 0.30 eV (55%) in rev-vdW-DF2, 0.28 eV (51%) in RPBE. These checks, and any counts of repeated searches, are from calculations in our DFT code, another code. On our DFT code's structures for 81 cases, VASP's barriers and energies differed from that code's by a mean 0.016 eV in r²SCAN+rVV10 (1.4% of their mean size), by 0.009 eV or less in HSE06-D3(BJ) and RPBE (under 1%), and by 0.031 eV in rev-vdW-DF2 (3%). In the 38 quickest of 64 cases that were repeated whole, r²SCAN+rVV10's values differed by a median 0.013 eV (1%). But three of those searches ended with another path or site, and had values up to fourfold, or 1.5 eV, apart.", "In our DFT code, a finer k-mesh moved barriers and reaction energies by under 0.01 eV on average (under 1%), and by 0.17 eV at most.", "Energies are electronic ones, extrapolated to no smearing, with no zero-point, thermal or entropy terms and no spin–orbit coupling. They hold for this slab and coverage, and the slab's size wasn't varied for this case."], "reacting_bonds": {"site_and_mechanism": "from a CH₂ bonded to one C and one O", "bonds_to_form": ["H137–H136"], "bonds_to_break": ["C130–H136"]}, "outcome": "One saddle was found on the path.", "values": [{"quantity": "barrier", "definition": "The energy of the saddle less that of the path's start. That minimum lies above the reactants apart in CCSD(T) on a cluster and ωB97M-V on a cluster, so there the rise from the gas is larger.", "eV": {"r²SCAN+rVV10": 0.08, "CCSD(T) on a cluster": 0.35, "HSE06-D3(BJ)": 0.19, "rev-vdW-DF2": 0.01, "RPBE": 0.09, "ωB97M-V on a cluster": 0.28}, "agreement": "The slab's 3 methods with dispersion span 0.18 eV.", "zero_point_term_to_add_eV": {"r²SCAN+rVV10": -0.08}}, {"quantity": "saddle's energy from the gas", "definition": "The energy of the saddle less that of the reactants apart. It's negative where the saddle lies below the gas's level.", "eV": {"r²SCAN+rVV10": 0.06, "CCSD(T) on a cluster": 0.41, "HSE06-D3(BJ)": 0.22, "rev-vdW-DF2": -0.01, "RPBE": 0.15, "ωB97M-V on a cluster": 0.37}, "agreement": "The slab's 3 methods with dispersion lie on both sides of zero, and span 0.23 eV. RPBE, without dispersion, has the same sign as r²SCAN+rVV10.", "zero_point_term_to_add_eV": {"r²SCAN+rVV10": -0.08}}, {"quantity": "reverse barrier", "definition": "The energy of the saddle less that of the path's end.", "eV": {"r²SCAN+rVV10": 0.47, "CCSD(T) on a cluster": 0.64, "HSE06-D3(BJ)": 0.46, "rev-vdW-DF2": 0.43, "RPBE": 0.53, "ωB97M-V on a cluster": 0.61}, "agreement": "The slab's 3 methods with dispersion span 0.04 eV, or 9% of r²SCAN+rVV10's value.", "zero_point_term_to_add_eV": {"r²SCAN+rVV10": 0.01}}, {"quantity": "largest rise", "definition": "Each method's own largest rise from one state to a later one, between the reactants and the products, among the states that it calculated. In r²SCAN+rVV10 it's from the path's start to the saddle.", "eV": {"r²SCAN+rVV10": 0.08, "CCSD(T) on a cluster": 0.41, "HSE06-D3(BJ)": 0.22, "rev-vdW-DF2": 0.05, "RPBE": 0.15, "ωB97M-V on a cluster": 0.37}, "agreement": "The slab's 3 methods with dispersion span 0.17 eV.", "zero_point_term_to_add_eV": {"r²SCAN+rVV10": -0.08}}, {"quantity": "adsorption energy", "definition": "The energy of the path's start less that of the reactants apart. It's negative where the gas binds, before it reacts. That state is only where the aimed path led, and no other place was searched.", "eV": {"r²SCAN+rVV10": -0.02, "CCSD(T) on a cluster": 0.06, "HSE06-D3(BJ)": 0.03, "rev-vdW-DF2": -0.03, "RPBE": 0.06, "ωB97M-V on a cluster": 0.09}, "agreement": "The slab's 3 methods with dispersion lie on both sides of zero, and span 0.06 eV.", "zero_point_term_to_add_eV": {"r²SCAN+rVV10": -0.01}}, {"quantity": "reaction energy", "definition": "The energy of the products apart less that of the reactants apart. It's negative where the step releases energy. The surface after was relaxed from this path's end, and may not be in its lowest form.", "eV": {"r²SCAN+rVV10": -0.37, "CCSD(T) on a cluster": -0.19, "HSE06-D3(BJ)": -0.19, "rev-vdW-DF2": -0.39, "RPBE": -0.39, "ωB97M-V on a cluster": -0.19}, "agreement": "The slab's 3 methods with dispersion agree on the sign, and span 0.20 eV, or 54% of r²SCAN+rVV10's value. RPBE, without dispersion, has the same sign as r²SCAN+rVV10.", "zero_point_term_to_add_eV": {"r²SCAN+rVV10": -0.13}}, {"quantity": "reaction energy before anything leaves", "definition": "The energy of the path's end less that of the reactants apart.", "eV": {"r²SCAN+rVV10": -0.41, "CCSD(T) on a cluster": -0.24, "HSE06-D3(BJ)": -0.24, "rev-vdW-DF2": -0.45, "RPBE": -0.38, "ωB97M-V on a cluster": -0.24}, "agreement": "The slab's 3 methods with dispersion agree on the sign, and span 0.21 eV, or 51% of r²SCAN+rVV10's value. RPBE, without dispersion, has the same sign as r²SCAN+rVV10.", "zero_point_term_to_add_eV": {"r²SCAN+rVV10": -0.1}}, {"quantity": "desorption energy of what leaves", "definition": "The energy of the products apart less that of the path's end. It includes the surface's relaxation afterwards, and no barrier to it was searched for.", "eV": {"r²SCAN+rVV10": 0.04, "CCSD(T) on a cluster": 0.05, "HSE06-D3(BJ)": 0.05, "rev-vdW-DF2": 0.05, "RPBE": 0.0, "ωB97M-V on a cluster": 0.05}, "agreement": "The slab's 3 methods with dispersion agree on the sign, and span 0.01 eV.", "zero_point_term_to_add_eV": {"r²SCAN+rVV10": -0.03}}], "rate_constants": {"about": "log₁₀ of rates in s⁻¹ over one saddle at one site, by harmonic transition-state theory. Each takes its method's energies, and r²SCAN+rVV10's quantum vibrations of the atoms that the zero-point terms cover, with those under 50 cm⁻¹ raised to that. The spread is that of the methods with dispersion. It isn't the whole error, since tunnelling, other paths, anharmonic motion and the other atoms' entropy are left out. None is given where a barrier is too low for the theory, or from a molecule that the method binds by under 3kT. They haven't been checked against measurements, and aren't rates of growth or etching.", "tables": [{"of": "From the gas over the saddle. It's for a free site and an ideal gas at 1 Torr, and holds while adsorbed molecules mostly desorb again. None is given where they would mostly fill the site.", "rates": [{"celsius": 100, "log10_per_second": {"r²SCAN+rVV10": null, "CCSD(T) on a cluster": 1.4, "HSE06-D3(BJ)": 4.0, "rev-vdW-DF2": null, "RPBE": 4.9, "ωB97M-V on a cluster": 1.9}}, {"celsius": 200, "log10_per_second": {"r²SCAN+rVV10": null, "CCSD(T) on a cluster": 2.4, "HSE06-D3(BJ)": 4.3, "rev-vdW-DF2": null, "RPBE": 5.1, "ωB97M-V on a cluster": 2.7}}, {"celsius": 300, "log10_per_second": {"r²SCAN+rVV10": null, "CCSD(T) on a cluster": 3.0, "HSE06-D3(BJ)": 4.6, "rev-vdW-DF2": null, "RPBE": 5.2, "ωB97M-V on a cluster": 3.3}}, {"celsius": 400, "log10_per_second": {"r²SCAN+rVV10": null, "CCSD(T) on a cluster": 3.4, "HSE06-D3(BJ)": 4.8, "rev-vdW-DF2": null, "RPBE": 5.3, "ωB97M-V on a cluster": 3.7}}]}]}, "notes": ["A separate search over sites and conformers found no product of this equation alone that lies more than 0.05 eV below this path's.", "HSE06-D3(BJ)'s exact exchange is on VASP's coarser grid (PRECFOCK = Fast). "], "states": {"about": "All of these are r²SCAN+rVV10's, unless a key names another method. An atom's number is its place in the cell, and a bonded neighbour is any atom within about 1.3 times the sum of the covalent radii, which at a saddle can be a mere contact. Energies count from the surface before the step, with any arriving gas far away. An imaginary wavenumber is from DFT's curvature along a direction that the optimiser's model gave, so its size is roughly a lower limit. Stiff vibrations are the harmonic ones above 1300 cm⁻¹, of the atoms around the reacting bonds alone. An atom's moment is that within its Voronoi cell. A slab's gap and edges are those of the whole thin slab at its k-points, surface states and underside included, so they aren't the material's own. Where a molecule has no bound empty level, its LUMO is a state of its box. The dipole is the whole cell's, and is positive where its positive end is on top. Bader's charges are from VASP's smooth valence density, in basins that critic2 found, and in tests lay up to 0.23 e from those of our DFT code (about 6% of Si's, and 10% of H's). ", "in_order": [{"state": "the surface before the step", "is": "a minimum", "lengths_Å": {"C130–H136": 1.1}, "bonded_neighbours_Å": {"C130": "H135 1.09, H136 1.10, O131 1.45, C129 1.51", "H136": "C130 1.10"}, "bader_charges_e": {"C130": 0.5, "H136": 0.02}, "gap_eV": {"r²SCAN+rVV10": 6.05, "HSE06-D3(BJ)": 7.08}, "band_edges_from_the_vacuum_eV": {"r²SCAN+rVV10": {"highest_filled": -7.14, "lowest_empty": -1.09}, "HSE06-D3(BJ)": {"highest_filled": -7.99, "lowest_empty": -0.9}}, "dipole_e_Å": 0.33}, {"state": "the arriving gas", "is": "an atom of H", "bonded_neighbours_Å": {"H137": "none"}, "bader_charges_e": {"H137": 0.0}, "moments_muB": {"molecule": 1.0, "H137": 1.0}}, {"state": "the path's start", "is": "a minimum", "energy_eV": -0.02, "lengths_Å": {"H137–H136": 1.8, "C130–H136": 1.11}, "bonded_neighbours_Å": {"C130": "H135 1.09, H136 1.11, O131 1.44, C129 1.51", "H136": "C130 1.11", "H137": "none"}, "bader_charges_e": {"C130": 0.47, "H136": 0.04, "H137": -0.01}, "moments_muB": {"cell": 1.0, "H137": 0.92}, "gap_eV": {"r²SCAN+rVV10": 4.02, "HSE06-D3(BJ)": 5.72}, "dipole_e_Å": 0.3}, {"state": "the saddle", "is": "a saddle", "energy_eV": 0.06, "lengths_Å": {"H137–H136": 0.99, "C130–H136": 1.3}, "angles_deg": {"C130–H136–H137": 176}, "imaginary_wavenumber_per_cm": 1097, "bonded_neighbours_Å": {"C130": "H135 1.09, H136 1.30, O131 1.41, C129 1.49", "H136": "H137 0.99, C130 1.30", "H137": "H136 0.99"}, "bader_charges_e": {"C130": 0.43, "H136": 0.07, "H137": -0.09}, "moments_muB": {"cell": 1.0, "H137": 0.54, "C130": 0.3}, "gap_eV": {"r²SCAN+rVV10": 2.43, "HSE06-D3(BJ)": 3.24}, "dipole_e_Å": 0.09}, {"state": "the path's end", "is": "a minimum", "energy_eV": -0.41, "lengths_Å": {"H137–H136": 0.75, "C130–H136": 2.74}, "bonded_neighbours_Å": {"C130": "H135 1.09, O131 1.39, C129 1.47", "H136": "H137 0.75", "H137": "H136 0.75"}, "bader_charges_e": {"C130": 0.42, "H136": 0.01, "H137": -0.01}, "moments_muB": {"cell": 1.0, "C130": 0.7}, "gap_eV": {"r²SCAN+rVV10": 2.99, "HSE06-D3(BJ)": 3.76}, "dipole_e_Å": 0.2}, {"state": "the surface after the step", "is": "a minimum", "stiff_vibrations_per_cm": [1358, 1403, 1448, 1463, 2948, 3042, 3111, 3156], "bonded_neighbours_Å": {"C130": "H135 1.09, O131 1.39, C129 1.48"}, "bader_charges_e": {"C130": 0.46}, "moments_muB": {"cell": 1.0, "C130": 0.73}, "gap_eV": {"r²SCAN+rVV10": 3.06, "HSE06-D3(BJ)": 3.83}, "band_edges_from_the_vacuum_eV": {"r²SCAN+rVV10": {"highest_filled": -4.49, "lowest_empty": -1.42}, "HSE06-D3(BJ)": {"highest_filled": -5.09, "lowest_empty": -1.25}}, "dipole_e_Å": 0.2}, {"state": "the leaving gas", "is": "a molecule of H₂", "lengths_Å": {"H137–H136": 0.74}, "stiff_vibrations_per_cm": [4383], "bonded_neighbours_Å": {"H136": "H137 0.74", "H137": "H136 0.74"}, "bader_charges_e": {"H136": 0.0, "H137": 0.0}, "homo_lumo_gap_eV": {"r²SCAN+rVV10": 10.86, "HSE06-D3(BJ)": 11.46}}]}, "structures": {"about": "Positions in Å of the reacting groups and the atoms that hold them, with the vacuum along +z. The slab is periodic in its plane, so two bonded atoms may be printed a cell apart. The minima and saddles are r²SCAN+rVV10's.", "the path's start": "C129 3.70 14.61 16.19; C130 3.10 13.27 16.55; O131 2.21 12.86 15.50; H135 3.88 12.51 16.68; H136 2.53 13.34 17.50; H137 1.75 13.62 19.10", "the saddle": "C129 3.80 14.54 16.07; C130 3.12 13.27 16.48; O131 2.19 12.84 15.51; H135 3.78 12.46 16.79; H136 2.44 13.54 17.55; H137 1.87 13.77 18.33", "the path's end": "C129 3.75 14.60 16.13; C130 3.15 13.29 16.42; O131 2.22 12.85 15.49; H135 3.68 12.50 16.95; H136 0.81 14.22 17.49; H137 0.15 14.58 17.51"}, "run_times": ["search for the lowest product with the learned potential PET-MAD and D3(BJ), 2 runs (137 to 145 atoms): 788 to 925 s each on 16 vCPUs (AMD EPYC).", "first guesses at the step's saddles with the learned potential PET-MAD and D3(BJ) (145 atoms): 790 s on 16 vCPUs (AMD EPYC).", "relaxations with a learned potential, and not DFT (136 atoms): 92 s on one shared H100.", "checks of the proposed structures with the learned potential PET-MAD and D3(BJ) (145 atoms): 71 s on 8 vCPUs (Intel Xeon).", "single points of a molecule or a capped cluster in HSE06-D3(BJ), ωB97M-V, r²SCAN+rVV10, in a triple-zeta basis, in PySCF, 7 runs (1 to 10 atoms): 4 to 236 s each on 8 vCPUs (AMD EPYC, Intel Xeon).", "CCSD(T) of a molecule or a capped cluster in a triple-zeta basis, with MP2 in a quadruple-zeta one, in PySCF, 7 runs (1 to 10 atoms): 3 to 214 s each on 8 vCPUs (AMD EPYC, Intel Xeon)."]}